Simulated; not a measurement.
{"formula": "U3Sb4", "space_group": "I-43d", "property": "plasma frequency and Fermi velocity", "method": {"name": "r²SCAN+rVV10", "program": "The DFT code and BoltzTraP2 26.3.1", "known_error": "In our tests on 28 metals, its plasma frequencies missed the measured ones by 13% in the median and were mostly too high, most of all in the magnets Fe and FeSn, at 1.7 and 2.6 times the measured."}, "notes": ["BoltzTraP2 interpolated the bands from 138 irreducible k-points. The sums over the Fermi surface are at 300 K, without spin–orbit coupling. The plasma frequency is Drude's, unscreened. All electrons are taken to have one mean free path λ, which isn't calculated. Correlations that make electrons heavier are left out.", "In reality an actinide's 5f bands are much changed by spin–orbit coupling and by correlation, which are left out, so these figures are only a rough guide wherever those bands reach the Fermi level.", "These are the figures of the magnetic order that is given, and can change much with that order.", "The remaining notes are on the crystal's structure and ground state.", "A partly filled 5f shell has several states in r²SCAN, and a calculation can end in one that is up to 0.1 eV per atom above the lowest, with another gap and another ranking of the magnetic orders. In our tests, r²SCAN's volumes for metals with moments on uranium ran from 4% too small to 7% too large.", "DFT can miss strong correlation in the 5f bands of uranium, so the real states at the Fermi level may be quite different.", "r²SCAN+rVV10 can give a metal moments that are too large, or that the real one lacks, and can choose the wrong order."], "caution": "The crystal's structure or ground state is in some doubt; see the notes after the results.", "structure": {"cell": {"a": 9.207}, "sites": [["U", "12a", 0.375, 0, 0.25], ["Sb", "16c", 0.079, 0.079, 0.079]], "relaxed_in": "r²SCAN+rVV10", "starting_structure": "a measured one from the Crystallography Open Database"}, "values": {"plasma_frequency_eV": 1.21, "rms_fermi_velocity_1e5_m_per_s": 1.54, "resistivity_times_mean_free_path_1e-16_ohm_m2": 55.7, "spin_polarisation_of_current_percent": 14}, "ground_state": {"method": "r²SCAN+rVV10", "program": "dft", "energy_above_hull_meV_per_atom": 29, "magnetic_order": "ferrimagnetic"}, "notes_on_the_results": {"notes": ["The mean plasma frequency is 0.91 eV for the majority spin and 0.79 eV for the minority spin, which add in squares. In these sums the two spins have 0.35 and 0.31 states per eV and atom, with root-mean-square velocities of 1.60 and 1.46 × 10⁵ m/s. With one relaxation time, the current's spin polarisation is 14%, in favour of the majority spin.", "The remaining notes are on the crystal's structure and ground state.", "The ground state's moments on uranium are the spins alone, without the orbital moments that spin–orbit coupling brings. The real moments on uranium, and their order, may be quite different, and in many such metals they vanish.", "In its magnetic order, a distortion strains the crystal by up to 0.3% and shifts atoms by up to 0.03 Å, which is averaged out in the structure that is given."]}, "run_times": {"this_property": ["r²SCAN+rVV10 single point with band energies, 5 runs (14 atoms, 256 k-points, spin-polarised): from 3.2 min (bands at 27 k-points) to 7.8 min (bands at 320 k-points) on 16 vCPUs (AMD EPYC), summing to 29 min.", "BoltzTraP2, band interpolation and Boltzmann transport, 3 runs (14 atoms, 23 bands): from 6 s (60 irreducible k-points) to 9 s (138 irreducible k-points) on 4 vCPUs (AMD EPYC), summing to 24 s.", "Together these used 7.8 vCPU-hours."]}}